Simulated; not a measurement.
{"material": "amorphous Sn₇₁Ga₁₆Mg₁₃ oxide", "nominal_atomic_percent": {"Ga": 5.73, "Mg": 4.66, "O": 64.16, "Sn": 25.45}, "how_its_cells_were_made": "The learned potential PET-MAD-S 1.6 cooled 6 melts of about 102 atoms (starting temperature 3100 to 3600 K) at 67 to 79 K/ps, with its pressure corrected to DFT's, to 45% of their starting temperature, and then to 300 K in a few ps. VASP, in r²SCAN+rVV10 without spin, then relaxed each glass's atoms and volume at 0 K. Springs kept the hot anions from pairing. So fast a quench leaves more disorder than a real glass has, and the composition may really crystallise or unmix.", "cell": "Number 6 of 6. One cell's values scatter about the glass's.", "atoms_in_the_cell": {"Ga": 6, "Mg": 5, "O": 66, "Sn": 26}, "structure": {"method": "A learned potential's quench, last relaxed in r²SCAN+rVV10 by our DFT code.", "cubic_cell_side_angstrom": 10.834, "positions_angstrom": {"Ga": [[6.49, 8.19, 10.51], [2.55, 3.78, 6.89], [0.04, 1.84, 10.43], [8.83, 6.92, 9.09], [4.66, 1.76, 3.4], [2.48, 2.35, 1.22]], "Mg": [[2.44, 0.4, 5.66], [2.35, 8.06, 4.35], [10.7, 8.18, 7.3], [0.46, 4.85, 8.61], [2.61, 4.55, 3.04]], "O": [[8.77, 2.9, 4.36], [7.45, 6.68, 6.36], [9.82, 8.48, 9.1], [8.76, 6.05, 10.77], [0.71, 4.13, 3.57], [2.45, 4.6, 8.69], [10.26, 0.27, 3.23], [3.48, 2.87, 2.67], [2.41, 6.14, 4.26], [4.39, 7.91, 8.58], [4.04, 2.89, 10.71], [6.27, 2.59, 3.77], [10.07, 0.97, 8.84], [3.85, 8.89, 2.93], [10.75, 8.57, 0.82], [9.03, 0.75, 6.02], [4.91, 5.46, 6.95], [7.8, 1.02, 10.63], [5.19, 8.89, 0.69], [7.87, 10.35, 8.62], [4.59, 0.46, 10.17], [5.88, 9.2, 6.62], [1.1, 9.17, 3.4], [10.36, 0.25, 0.43], [9.04, 8.81, 6.08], [6.29, 8.13, 3.48], [7.01, 3.63, 6.39], [9.87, 6.11, 7.81], [8.07, 8.76, 0.53], [6.88, 10.7, 4.77], [4.18, 2.75, 7.67], [5.31, 0.79, 1.87], [6.18, 6.62, 0.66], [2.22, 9.47, 0.33], [4.42, 5.58, 2.78], [1.54, 8.16, 8.52], [1.86, 1.54, 10.37], [5.19, 5.07, 9.62], [6.75, 1.18, 7.15], [0.62, 5.99, 10.27], [0.54, 7.66, 5.47], [0.92, 4.7, 6.57], [10.82, 6.2, 2.15], [9.32, 5.54, 4.99], [6.64, 3.63, 1.15], [0.85, 1.8, 5.07], [6.62, 2.84, 9.39], [2.47, 0.53, 2.01], [3.11, 0.09, 7.7], [7.51, 5.07, 8.58], [1.65, 2.23, 7.62], [0.58, 10.31, 6.35], [9.29, 3.57, 1.98], [2.09, 4.31, 1.03], [6.57, 5.22, 4.33], [0.58, 2.35, 1.58], [3.23, 6.79, 0.41], [3.12, 9.28, 5.68], [9.15, 8.26, 3.47], [3.5, 3.85, 5.26], [10.46, 3.59, 10.11], [8.01, 6.06, 2.52], [4.72, 7.37, 5.39], [7.07, 7.65, 8.89], [9.37, 3.04, 7.49], [4.18, 0.48, 4.6]], "Sn": [[3.35, 4.93, 10.4], [7.61, 4.06, 2.99], [5.93, 1.83, 0.24], [10.39, 9.48, 4.67], [9.1, 10.02, 10.17], [7.34, 1.85, 5.31], [7.78, 6.97, 4.36], [7.65, 10.11, 6.63], [3.25, 1.58, 8.99], [5.75, 7.27, 7.27], [5.1, 9.45, 4.66], [5.72, 3.95, 7.93], [3.91, 10.31, 1.1], [4.87, 7.33, 2.04], [8.1, 1.66, 8.63], [4.58, 5.46, 4.85], [0.53, 5.68, 4.87], [10.77, 1.45, 6.84], [0.02, 4.57, 1.02], [6.99, 5.02, 10.58], [0.76, 10.26, 1.79], [8.6, 4.87, 6.78], [10.55, 2.36, 3.45], [1.49, 7.71, 10.54], [3.09, 9.0, 7.65], [9.29, 7.36, 1.61]]}}, "density": {"method": "The volume that VASP's r²SCAN+rVV10 gave after the learned potential's quench.", "known_error": "It was 4% from the measured density (root mean square) in 45 oxide glasses and dense films.", "g_per_cm3": 6.11}, "thermal_conductivity": {"method": "Calculated by the harmonic theory of Allen and Feldman, in r²SCAN+rVV10 without spin, by our plane-wave PAW DFT code. That relaxed the cell's atoms again at its volume, to 0.003 eV/Å, and found its force constants by perturbation theory, at 500 eV and Γ. They were interpolated to 4×4×4 wavevectors, with the long-ranged forces of the Born charges. A mode's diffusivity sums its couplings to the others by the heat flux, and we gave that sum's delta function a Gaussian's standard deviation of 1.1 meV, which is four spacings of the lower half of the modes. The modes have Bose–Einstein statistics, and the structure is frozen at every temperature. Anharmonicity, the long free paths of sound waves, any electrons' heat and a film's interfaces are left out.", "known_error": "It usually reads low, and it failed its check on films. For about 55 bulk oxide glasses at room temperature, it gave a median 0.8 of the measured value, and 0.65 to 1.1 for eight in ten. About a quarter of those were measured as diffusivities, which we multiplied by our own heat capacities. For 19 oxide and nitride films the median was 0.8 too, but that range was 0.5 to 1.6, and it predicted the changes between one laboratory's films no better than assuming none. In–Zn and In–Ga–Zn oxides read 0.45 to 0.75, and no oxide of Hf or Zr could be checked. Other temperatures are nearly unchecked, and the cold values can be much lower still, as Si₃N₄'s was at 100 K.", "at_300_k_w_per_m_k": 0.842, "along_x_y_and_z_at_300_k_w_per_m_k": [0.847, 0.848, 0.832], "by_temperature_w_per_m_k": {"100 K": 0.436, "150 K": 0.596, "200 K": 0.709, "250 K": 0.787, "300 K": 0.842, "400 K": 0.91, "500 K": 0.947, "600 K": 0.969}}, "dielectric_response": {"method": "Perturbation theory in r²SCAN+rVV10 by our DFT code, on a shifted 2×2×2 mesh, with the ions' part from the harmonic modes at Γ. One soft mode can dominate that part in a cell.", "known_error": "These weren't themselves checked against measurements. In 356 oxide cells both constants were a median 2% above those of a method in VASP, whose static constant erred by about 25% against measured oxides. That one was 1.6 to 1.8 times too high for five of nine films with much La or Zr, and only 0.4 to 0.6 of the four highest measured constants, those of Nb₂O₅, SrTa₂O₆, LaLuO₃ and a bismuth borate.", "electronic_dielectric_constant": 4.1, "static_dielectric_constant": 17.4, "mean_born_charges_e": {"Ga": 3.06, "Mg": 2.17, "O": -2.05, "Sn": 4.09}}, "run_times": ["r²SCAN+rVV10 relaxation, perturbation theory with a field and Allen–Feldman sums in our DFT code (103 atoms): 850 s on 16 vCPUs (AMD EPYC)."]}